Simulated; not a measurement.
{"formula": "Na2PdF4", "space_group": "P2_1/c", "property": "infrared spectrum", "method": {"name": "r²SCAN, from the harmonic vibrations at Γ and the Born charges", "program": "dft", "known_error": "In our tests of r²SCAN on 200 measured infrared and Raman lines of 41 crystals, half of the frequencies were within 1.6% and nine in ten within 7%, soft ones worst, but no intensity was compared with a measurement."}, "notes": ["By symmetry, the optical modes are 9Ag + 9Bg, seen in Raman spectra alone; and 11Au + 10Bu, seen in infrared spectra alone.", "Only a few kinds of bond are examined in naming a mode's motion, so it may also stretch others.", "The lines are at their harmonic, transverse frequencies. Stability away from Γ wasn't calculated. Intensities are areas, averaged over directions and for a mole of the formula as it's written. A relative one has the largest as 100, and is null where symmetry forbids the line. Brackets give the direction of the field that is absorbed. Only the main shares of the kinetic energy are given.", "The remaining notes are on the crystal's structure and ground state.", "In our tests on compounds of Rh, Ir, Pd, Pt or Au with oxygen or a halogen, the gap in r²SCAN was typically 30 to 50% narrower than HSE06's, which may itself be too wide."], "caution": "Some of these results are doubtful; see the notes after them.", "structure": {"cell": {"a": 3.396, "b": 5.581, "c": 9.929, "beta": 93.99}, "sites": [["Na", "4e", 0.2795, 0.0437, 0.3488], ["Pd", "2a", 0, 0, 0], ["F", "4e", 0.2153, 0.1942, 0.5738], ["F", "4e", 0.2166, 0.6796, 0.661]], "relaxed_in": "r²SCAN", "starting_structure": "a calculated one from the Materials Project"}, "values": {"infrared_active_lines": 21, "strongest_line_cm-1": 493, "its_intensity_km_per_mol": 304, "total_intensity_km_per_mol": 1093, "highest_polar_longitudinal_frequency_cm-1": 575, "lines": [{"frequency_cm-1": 44, "symmetry": "Bu (⊥ b)", "relative_intensity": 3, "raman_active": false, "kinetic_energy": "Pd 50%, F 34%, Na 16%", "motion": "shifts PdF₄ groups"}, {"frequency_cm-1": 46, "symmetry": "Au (∥ b)", "relative_intensity": 0, "raman_active": false, "kinetic_energy": "Pd 53%, F 30%, Na 18%", "motion": "shifts PdF₄ groups"}, {"frequency_cm-1": 87, "symmetry": "Bg", "relative_intensity": null, "raman_active": true, "kinetic_energy": "F 59%, Na 41%", "motion": "turns PdF₄ groups"}, {"frequency_cm-1": 102, "symmetry": "Au (∥ b)", "relative_intensity": 2, "raman_active": false, "kinetic_energy": "Pd 64%, F 31%", "motion": "shifts PdF₄ groups"}, {"frequency_cm-1": 106, "symmetry": "Ag", "relative_intensity": null, "raman_active": true, "kinetic_energy": "F 51%, Na 49%"}, {"frequency_cm-1": 124, "symmetry": "Ag", "relative_intensity": null, "raman_active": true, "kinetic_energy": "F 75%, Na 25%", "motion": "turns PdF₄ groups"}, {"frequency_cm-1": 146, "symmetry": "Ag", "relative_intensity": null, "raman_active": true, "kinetic_energy": "F 77%, Na 23%", "motion": "turns PdF₄ groups"}, {"frequency_cm-1": 147, "symmetry": "Au (∥ b)", "relative_intensity": 4, "raman_active": false, "kinetic_energy": "Na 74%, F 15%"}, {"frequency_cm-1": 151, "symmetry": "Bg", "relative_intensity": null, "raman_active": true, "kinetic_energy": "F 80%, Na 20%", "motion": "turns PdF₄ groups"}, {"frequency_cm-1": 159, "symmetry": "Bu (⊥ b)", "relative_intensity": 8, "raman_active": false, "kinetic_energy": "Na 56%, Pd 41%"}, {"frequency_cm-1": 169, "symmetry": "Bg", "relative_intensity": null, "raman_active": true, "kinetic_energy": "F 95%", "motion": "turns PdF₄ groups"}, {"frequency_cm-1": 169, "symmetry": "Au (∥ b)", "relative_intensity": 2, "raman_active": false, "kinetic_energy": "Na 58%, Pd 32%"}, {"frequency_cm-1": 185, "symmetry": "Ag", "relative_intensity": null, "raman_active": true, "kinetic_energy": "Na 51%, F 49%"}, {"frequency_cm-1": 185, "symmetry": "Bu (⊥ b)", "relative_intensity": 25, "raman_active": false, "kinetic_energy": "Na 65%, Pd 25%"}, {"frequency_cm-1": 202, "symmetry": "Bg", "relative_intensity": null, "raman_active": true, "kinetic_energy": "Na 59%, F 41%"}, {"frequency_cm-1": 213, "symmetry": "Ag", "relative_intensity": null, "raman_active": true, "kinetic_energy": "Na 66%, F 34%"}, {"frequency_cm-1": 216, "symmetry": "Au (∥ b)", "relative_intensity": 25, "raman_active": false, "kinetic_energy": "Na 56%, F 25%, Pd 19%"}, {"frequency_cm-1": 221, "symmetry": "Bg", "relative_intensity": null, "raman_active": true, "kinetic_energy": "Na 76%, F 24%"}, {"frequency_cm-1": 226, "symmetry": "Au (∥ b)", "relative_intensity": 0, "raman_active": false, "kinetic_energy": "F 92%", "motion": "bends PdF₄ groups"}, {"frequency_cm-1": 229, "symmetry": "Bu (⊥ b)", "relative_intensity": 1, "raman_active": false, "kinetic_energy": "F 79%, Na 16%", "motion": "bends PdF₄ groups"}, {"frequency_cm-1": 236, "symmetry": "Bu (⊥ b)", "relative_intensity": 3, "raman_active": false, "kinetic_energy": "F 83%, Pd 15%", "motion": "bends PdF₄ groups"}, {"frequency_cm-1": 238, "symmetry": "Au (∥ b)", "relative_intensity": 2, "raman_active": false, "kinetic_energy": "F 75%, Na 16%", "motion": "bends PdF₄ groups"}, {"frequency_cm-1": 244, "symmetry": "Ag", "relative_intensity": null, "raman_active": true, "kinetic_energy": "Na 58%, F 42%"}, {"frequency_cm-1": 246, "symmetry": "Bu (⊥ b)", "relative_intensity": 6, "raman_active": false, "kinetic_energy": "Na 58%, F 40%"}, {"frequency_cm-1": 255, "symmetry": "Bg", "relative_intensity": null, "raman_active": true, "kinetic_energy": "Na 68%, F 32%"}, {"frequency_cm-1": 269, "symmetry": "Bu (⊥ b)", "relative_intensity": 50, "raman_active": false, "kinetic_energy": "F 52%, Na 40%"}, {"frequency_cm-1": 273, "symmetry": "Au (∥ b)", "relative_intensity": 0, "raman_active": false, "kinetic_energy": "F 66%, Na 25%", "motion": "bends PdF₄ groups"}, {"frequency_cm-1": 299, "symmetry": "Ag", "relative_intensity": null, "raman_active": true, "kinetic_energy": "F 72%, Na 28%", "motion": "bends PdF₄ groups"}, {"frequency_cm-1": 307, "symmetry": "Bg", "relative_intensity": null, "raman_active": true, "kinetic_energy": "F 73%, Na 27%", "motion": "bends PdF₄ groups"}, {"frequency_cm-1": 315, "symmetry": "Bu (⊥ b)", "relative_intensity": 6, "raman_active": false, "kinetic_energy": "F 87%", "motion": "bends PdF₄ groups"}, {"frequency_cm-1": 316, "symmetry": "Au (∥ b)", "relative_intensity": 20, "raman_active": false, "kinetic_energy": "F 76%, Na 21%", "motion": "bends PdF₄ groups"}, {"frequency_cm-1": 431, "symmetry": "Ag", "relative_intensity": null, "raman_active": true, "kinetic_energy": "F 100%", "motion": "stretches Pd–F antisymmetrically"}, {"frequency_cm-1": 452, "symmetry": "Bg", "relative_intensity": null, "raman_active": true, "kinetic_energy": "F 98%", "motion": "stretches Pd–F antisymmetrically"}, {"frequency_cm-1": 493, "symmetry": "Au (∥ b)", "relative_intensity": 100, "raman_active": false, "kinetic_energy": "F 71%, Pd 29%", "motion": "stretches Pd–F antisymmetrically"}, {"frequency_cm-1": 497, "symmetry": "Bu (⊥ b)", "relative_intensity": 80, "raman_active": false, "kinetic_energy": "F 72%, Pd 28%", "motion": "stretches Pd–F antisymmetrically"}, {"frequency_cm-1": 510, "symmetry": "Ag", "relative_intensity": null, "raman_active": true, "kinetic_energy": "F 100%", "motion": "stretches Pd–F symmetrically"}, {"frequency_cm-1": 511, "symmetry": "Bu (⊥ b)", "relative_intensity": 18, "raman_active": false, "kinetic_energy": "F 74%, Pd 26%", "motion": "stretches Pd–F antisymmetrically"}, {"frequency_cm-1": 513, "symmetry": "Bg", "relative_intensity": null, "raman_active": true, "kinetic_energy": "F 98%", "motion": "stretches Pd–F symmetrically"}, {"frequency_cm-1": 547, "symmetry": "Au (∥ b)", "relative_intensity": 5, "raman_active": false, "kinetic_energy": "F 75%, Pd 24%", "motion": "stretches Pd–F antisymmetrically"}]}, "ground_state": {"method": "r²SCAN", "program": "dft", "energy_above_hull_meV_per_atom": 0, "magnetic_order": "none"}, "notes_on_the_results": {"notes": ["The second strongest line, at 497 cm⁻¹, is 80% as strong as the strongest, so a small error could make them change places.", "The Born charges, as means over directions and each element's atoms, are 1.11 for Na, 1.60 for Pd and −0.96 for F. A line's dipole needn't follow from the mean Born charges, since their principal values run from 0.56 to 2.21 for Pd and from −1.63 to −0.58 for F.", "The remaining notes are on the crystal's structure and ground state.", "One compound that might be among its lowest competing phases, Na₁₇Pd₁₅F₄₈ (from the Materials Project, space group P1, with 160 atoms in its primitive cell), went uncalculated, so the energy above the hull may be too low."]}, "run_times": {"this_property": ["r²SCAN DFPT Γ-point phonons, permittivity and Born charges with their ground state (14 atoms, 84 k-points, further k-points of its own for the field's response): 41 s on 16 vCPUs (AMD EPYC)."]}}